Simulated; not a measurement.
{"formula": "C12H9ClN4OS", "space_group": "P-1", "property": "spin–orbit splittings at the band edges", "method": {"name": "r²SCAN with spin–orbit coupling", "program": "dft", "known_error": "In our tests on 11 semiconductors with no atom heavier than tellurium, r²SCAN's split-off energies were typically 5% under the measured ones (in Carrier and Wei, arXiv:cond-mat/0403409), while its gaps are usually too narrow, and its spin splittings have had only one test against measurement (Sakano et al., arXiv:1205.3005)."}, "notes": ["The bands, and so the gap, were made self-consistent with spin–orbit coupling, with no atom moved.", "The crystal has an inversion, which with time reversal keeps every level twofold, so no band's spins are split.", "Coordinates of k are in the reciprocal axes of the conventional cell.", "The remaining notes are on the crystal's structure and ground state.", "In a crystal of molecules, the gap in r²SCAN+rVV10 was typically 35 to 45% narrower than by G₀W₀ in our tests."], "values": {"r²SCAN_gap_without_the_coupling_eV": 2.21, "r²SCAN_gap_with_the_coupling_eV": 2.21, "valence_top_at": "near k = (0.25, 0.25, 0.08)", "conduction_bottom_at": "near k = (0.35, −0.21, 0.15)", "valence_spin_splitting_meV": 0, "valence_spin_splitting_coefficient_α_eV_Å": 0, "conduction_spin_splitting_meV": 0, "conduction_spin_splitting_coefficient_α_eV_Å": 0}, "structure": {"cell": {"a": 7.088, "b": 7.909, "c": 11.04, "alpha": 80.18, "beta": 74.76, "gamma": 85.35}, "sites": [["C", "2i", 0.0221, 0.2556, 0.096], ["C", "2i", 0.0468, 0.6308, 0.8163], ["C", "2i", 0.069, 0.4029, 0.2722], ["C", "2i", 0.0877, 0.7757, 0.9844], ["C", "2i", 0.1256, 0.6479, 0.3705], ["C", "2i", 0.125, 0.112, 0.6342], ["C", "2i", 0.2338, 0.5544, 0.8095], ["C", "2i", 0.2723, 0.6975, 0.9758], ["C", "2i", 0.3467, 0.5883, 0.8871], ["C", "2i", 0.3512, 0.8938, 0.6049], ["C", "2i", 0.3664, 0.0908, 0.7385], ["C", "2i", 0.4482, 0.9485, 0.6846], ["H", "2i", 0.0586, 0.3504, 0.7406], ["H", "2i", 0.0274, 0.8598, 0.0539], ["H", "2i", 0.0934, 0.8606, 0.4571], ["H", "2i", 0.2958, 0.4729, 0.738], ["H", "2i", 0.3579, 0.7249, 0.0379], ["H", "2i", 0.4039, 0.7816, 0.5593], ["H", "2i", 0.4292, 0.1436, 0.8031], ["H", "2i", 0.4198, 0.1178, 0.2981], ["H", "2i", 0.4941, 0.533, 0.8754], ["O", "2i", 0.1667, 0.2919, 0.3203], ["N", "2i", 0.0405, 0.8046, 0.3955], ["N", "2i", 0.0489, 0.5727, 0.292], ["N", "2i", 0.191, 0.974, 0.5778], ["N", "2i", 0.2038, 0.1715, 0.7152], ["S", "2i", 0.3123, 0.567, 0.43], ["Cl", "2i", 0.2521, 0.1528, 0.0789]], "relaxed_in": "r²SCAN+rVV10", "starting_structure": "a measured one from the Crystallography Open Database"}, "ground_state": {"method": "r²SCAN+rVV10", "program": "dft", "energy_above_hull_meV_per_atom": 260, "magnetic_order": "none"}, "notes_on_the_results": {"notes": ["Without the coupling, neither edge is a threefold level that lies clear of the other bands, so no split-off energy is given."]}, "run_times": {"this_property": ["r²SCAN single point, 2 runs (56 atoms): 7 s (18 k-points) and 16 s (72 k-points) on 16 vCPUs (AMD EPYC).", "r²SCAN single point with band energies, 3 runs (56 atoms, 18 k-points): from 16 s (bands at 82 k-points) to 23 s (bands at 76 k-points) on 16 vCPUs (AMD EPYC), summing to 58 s.", "r²SCAN+SOC single point with band energies (56 atoms, 18 k-points, with a search for the band edges over many further k-points): 22 s on 16 vCPUs (AMD EPYC).", "Together these used 27 vCPU-minutes."]}}